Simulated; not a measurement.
{"formula": "Pr2Pt3Si5", "space_group": "Ibam", "property": "orbital make-up of the electronic states", "method": {"name": "r²SCAN, with Löwdin's projections of the states", "program": "our DFT code", "known_error": "In our tests on 61 crystals, our DFT code and VASP agreed within 0.05 eV on a centre and 1 point on a share nine times in ten, but another choice of orbitals often changes a share by 10 to 60% of itself, and typically moves a centre by 0.1 eV, or by 0.3 for an early metal's d and 0.7 for a metal's p."}, "notes": ["Our DFT code projects the states on free atoms' orbitals, made orthogonal by Löwdin's method, and our own script averages over energy, so counts and shares are approximate.", "A shell's centre is the mean energy of the middle 80% of its filled states, over all its element's atoms, and its marks are the means around their 10% and 90% points. Its count includes its share of the bonds, so a formally empty shell has one too.", "Energies are from the Fermi level, and states are counted down to −12 eV, or −17 for Pr 5d and Si 3p. A shell may have gaps between its marks, so its centre is a mean and needn't be a level. Weight in a distant band can pull a mark far out, and the centre too.", "Densities of states are of both spins, and are converged to about 5%, except beside narrow peaks and in dips. Those at the Fermi level are averaged over about 0.1 eV, so beside a steep edge they take in its tail.", "The rest of the states lies in shells that aren't named, such as most elements' outer s, or in no orbital, as between the atoms. Most metals' empty p shells aren't projected on, so their neighbours' counts and shares take in part of that weight.", "The d shell of Pr is wide enough to take in part of the neighbours' states, so its weight in the filled states and at the Fermi level can be too high.", "These states are calculated without spin–orbit coupling, which would split Pt 5d.", "The remaining notes are on the crystal's structure and ground state.", "Pr is calculated as trivalent, with its 4f electrons held in the core, so their moment and levels are left out. Its PAW file is pslibrary's, regenerated with an added f projector that was set by agreement with VASP.", "The ground state's values with spin–orbit coupling are our DFT code's without it, plus the changes that VASP finds in r²SCAN, since our DFT code can't add it with our PAW files that hold 4f electrons in the core."], "structure": {"cell": {"a": 9.995, "b": 11.649, "c": 6.106}, "sites": [["Pr", "8j", 0.2333, 0.3712, 0], ["Pt", "4a", 0, 0, 0.25], ["Pt", "8j", 0.1103, 0.6355, 0], ["Si", "4b", 0.5, 0, 0.25], ["Si", "8g", 0, 0.2301, 0.25], ["Si", "8j", 0.1474, 0.1135, 0]], "relaxed_in": "r²SCAN", "starting_structure": "a calculated one from the Materials Project"}, "values": {"filled_shells": {"Pr 5d": {"electrons_per_atom": 2.4, "centre_eV": -3.24, "lower_mark_eV": -8.5, "upper_mark_eV": -0.7}, "Pt 5d": {"electrons_per_atom": 8.9, "centre_eV": -4.78, "lower_mark_eV": -6.8, "upper_mark_eV": -2.5}, "Si 3p": {"electrons_per_atom": 2.8, "centre_eV": -4.37, "lower_mark_eV": -8.3, "upper_mark_eV": -1.2}}, "states_at_the_fermi_level_per_eV_per_atom": 0.22, "mean_states_per_eV_per_atom_in_ranges_from_the_fermi_level": {"−1.5 to 0 eV": 0.34, "−0.3 to 0 eV": 0.24, "0 to 0.3 eV": 0.22, "0 to 1.5 eV": 0.3}, "shares_at_the_fermi_level_percent": {"Si 3p": 38, "Pr 5d": 26, "Pt 5d": 20, "the rest": 16}, "states_at_the_fermi_level_per_eV_per_atom_of_its_element": {"Pr 5d": 0.28, "Pt 5d": 0.15, "Si 3p": 0.17}}, "ground_state": {"method": "r²SCAN", "program": "our DFT code", "energy_above_hull_meV_per_atom": 0, "magnetic_order_without_4f_moments": "none"}, "notes_on_the_results": {"notes": ["Within 1.5 eV of the Fermi level the density of states, per eV and atom and averaged over about 0.1 eV, is highest (0.52) at −1.25 eV. Within 1.5 eV of the Fermi level it is lowest (0.20) at −0.45 eV."]}, "run_times": {"this_property": ["Our DFT code, r²SCAN single point with density of states (20 atoms, 7×7×7 k-mesh, 12×12×12 k-mesh for the density of states): 72 s on 16 vCPUs (AMD EPYC)."]}}